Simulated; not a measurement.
{"series": "Permittivity and gap: perovskite ATiO₃ with 1 La for A and 1 Li for A in 8 formula units, in the lowest arrangement found, stress-free", "what_changes": "A", "about": "These values are gathered from the members' own records, and the series may have further members that aren't given here. A pair of members is compared in the methods that have both. The methods disagree on it if two put it in opposite orders, each by more than any stated margin, and it's otherwise too close to tell if one is within that margin. Signs are counted likewise. A percentage is null where the mean size is within the margin. Agreement between methods doesn't show that they're right.", "quantities": [{"quantity": "1000 over the mean static permittivity", "methods_and_checks": [{"for": ["Ba"], "about": "DFT in VASP at 0 K, in small ordered cells, from structures that the learned potential PET-MAD proposed. Each functional has its own relaxations. A ferroelectric cell's permittivity is that of one frozen domain. So a dopant or strain that makes it more polar can lower it here, and yet raise it at room temperature, by bringing the Curie point nearer. No such permittivity has a check against measurements. Of the checks against measurements that bear on such cells, r²SCAN+rVV10 passed 2 and missed 3, as the members' records say. It missed the check of changes with doping and alloying. A doped cell is one arrangement in one shape of cell, either of which can decide the sign of a change."}, {"for": ["Ca"], "about": "DFT in VASP at 0 K, in small ordered cells, from structures that the learned potential PET-MAD proposed. Each functional has its own relaxations. A ferroelectric cell's permittivity is that of one frozen domain. So a dopant or strain that makes it more polar can lower it here, and yet raise it at room temperature, by bringing the Curie point nearer. No such permittivity has a check against measurements. Of the checks against measurements that bear on such cells, r²SCAN+rVV10 passed 2 and missed 3, as the members' records say. It missed the check of changes with doping and alloying. A doped cell is one arrangement in one shape of cell, either of which can decide the sign of a change. Undoped CaTiO₃'s permittivity in r²SCAN+rVV10 is about 290 to 590 along its axes, against a measured 170 at room temperature (quoted by Železný and others)."}, {"for": ["Sr"], "about": "DFT in VASP at 0 K, in small ordered cells, from structures that the learned potential PET-MAD proposed. Each functional has its own relaxations. A ferroelectric cell's permittivity is that of one frozen domain. So a dopant or strain that makes it more polar can lower it here, and yet raise it at room temperature, by bringing the Curie point nearer. No such permittivity has a check against measurements. Of the checks against measurements that bear on such cells, r²SCAN+rVV10 passed 2 and missed 3, as the members' records say. It missed the check of changes with doping and alloying. A doped cell is one arrangement in one shape of cell, either of which can decide the sign of a change. Undoped SrTiO₃ is slightly ferroelectric here in r²SCAN+rVV10 and PBEsol, but not in the LDA, so a change that undoes this can raise its permittivity. The real crystal isn't polar even when cold, because of its ions' quantum motion, which is left out here."}]}, {"quantity": "the permittivity between fields of ±1 MV/cm along the most polarisable axis", "methods_and_checks": ["DFT in VASP at 0 K, in small ordered cells, from structures that the learned potential PET-MAD proposed. Each functional has its own relaxations. Of the checks against measurements that bear on such cells, r²SCAN+rVV10 passed none and missed 1, as the members' records say. A doped cell is one arrangement in one shape of cell, either of which can decide the sign of a change."], "agreement": {"margin": 5.3, "all methods": {"on_each_pair's_order": {"agree": 3, "disagree": 0}}}}, {"quantity": "the gap, in eV", "methods_and_checks": ["DFT in VASP at 0 K, in small ordered cells, from structures that the learned potential PET-MAD proposed. Each functional has its own relaxations, but for the hybrids and any G₀W₀, which are on the r²SCAN+rVV10 structures. Of the checks against measurements that bear on such cells, HSE06 passed 1 and missed none, as the members' records say. A doped cell is one arrangement in one shape of cell, either of which can decide the sign of a change."], "agreement": {"margin": 0.02, "all methods": {"on_each_pair's_order": {"agree": 3, "disagree": 0}}}}]}